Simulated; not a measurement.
{"formula": "Cd4ZnS5", "space_group": "R3m", "property": "point defect", "of": {"defect": "Cd on Zn's site"}, "method": {"name": "HSE06 supercell at one k-point, with the atoms held where r²SCAN left them after a search in PBEsol, and corrected for its size", "program": "VASP 6.6.1, with our DFT code for the band gap and the permittivities, and pydefect 0.10.1 for the correction", "known_error": "This sort of defect wasn't checked systematically, but donors' levels deeper than 0.1 eV were 0.3 eV from measured ones on average, and anion vacancies' 0.5 eV."}, "notes": ["Charges from +2 to −2 were calculated, in a supercell of 70 atoms whose images lie 10.8 Å apart. There, at one mean-value k-point, away from Γ, VASP relaxed 17 defect structures with PBEsol, and then, with r²SCAN, the best at each charge that the defect held. A relaxation stops, often at its first step in the second functional, once it is predicted to gain under 4 meV more in the first or 8 meV in the second, and that gain is counted. One that runs out of steps may have up to 50 meV left. The size correction (after Kumagai and Oba) uses a static permittivity of 8.9 to 9.4 by axis.", "VASP then ran HSE06 on one of the defect's structures and on the perfect cell, with the atoms held. Those are the states that were stable in r²SCAN or might become so, and the hybrid hasn't tested any other charge. The valence-band top is the perfect cell's highest level, moved by r²SCAN's step from its k-point to the true top, and the gap of 2.2 eV is HSE06's by our DFT code.", "An electron that might trap itself beside it wasn't sought. Only the nearest neighbours are listed, so longer bonds may be left out.", "The remaining notes are on the crystal's structure and ground state.", "The gap in r²SCAN is typically 20 to 30% too narrow, by our tests."], "values": {"host_band_gap_eV": 2.2, "stable_charges": [0], "transition_levels": []}, "structure": {"cell": {"a": 4.078, "c": 50.371}, "sites": [["Cd", "3a", 0, 0, 0], ["Cd", "3a", 0, 0, 0.1963], ["Cd", "3a", 0, 0, 0.4019], ["Cd", "3a", 0, 0, 0.5981], ["Zn", "3a", 0, 0, 0.7988], ["S", "3a", 0, 0, 0.0503], ["S", "3a", 0, 0, 0.2465], ["S", "3a", 0, 0, 0.4524], ["S", "3a", 0, 0, 0.6484], ["S", "3a", 0, 0, 0.8449]], "relaxed_in": "r²SCAN", "starting_structure": "a calculated one from the Alexandria database"}, "ground_state": {"method": "r²SCAN", "program": "our DFT code", "energy_above_hull_meV_per_atom": 24, "magnetic_order": "none"}, "notes_on_the_results": {"notes": ["The defect is neutral at every Fermi level, with no level found in the gap. No positive state was found to be stable in the gap. No negative state was found to be stable in the gap.", "Counting from the valence-band top, the study from r²SCAN's energies, in the same gap, has no level in the gap.", "At a charge of 0, it has 4 S at 2.51 to 2.60 Å, where Zn had 4 S at 2.33 to 2.44 Å."]}, "run_times": {"this_property": ["Our DFT code, r²SCAN single point (10 atoms, 49 k-points): 5 s on 4 vCPUs (AMD EPYC 9R45).", "Our DFT code, HSE06 single point (10 atoms, 49 k-points): 45 s on 16 vCPUs (AMD EPYC).", "Our DFT code, r²SCAN single point with band energies (10 atoms, 100 k-points, bands at 4 k-points): 14 s on 4 vCPUs (Intel Xeon 6975P-C).", "Our DFT code, r²SCAN DFPT Γ-point phonons, permittivity and Born charges with their ground state (10 atoms, 100 k-points, further k-points of its own for the field's response): 55 s on 16 vCPUs (AMD EPYC).", "pydefect, finite-size charge corrections, 15 runs: 2 to 3 s each on 4 vCPUs (Intel Xeon), summing to 32 s.", "Its runs, timed or not, include those on the perfect crystal, and the semilocal search for the defect's structures."]}}